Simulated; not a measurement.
{"formula": "Hf2Al", "space_group": "I4/mcm", "property": "surface energy and work function", "of": {"face": "(1 0 1)", "termination": "Hf, with Al at 0.41 Å beneath it as cut"}, "method": {"name": "r²SCAN on a slab", "program": "dft", "known_error": "In our r²SCAN tests, work functions were 0.2 eV too low on average and up to 0.7 (37 faces of 16 crystals), and five elements' mean surface energies within 21% of measurement; compounds' are untested."}, "notes": ["The surface stress is rough: in our test on one face of a metal, it went from 0.8 to 1.9 N/m with the mesh and the thickness.", "The cut breaks 30.7 Hf–Hf (2.92 to 3.66 Å), 13.7 Hf–Al (2.90 Å) and 3.4 Al–Al (2.62 Å) bonds per nm², for the two new faces together.", "The slab is bare and stoichiometric. A learned potential (PET-OMat) chose its cut and starting positions, from which r²SCAN relaxed it. A reconstruction may have been missed, and no other thickness was tried.", "The values leave out spin–orbit coupling."], "values": {"surface_energy_J_per_m2": 1.97, "work_function_eV": 3.76, "tensile_surface_stress_averaged_over_directions_N_per_m": 2.1, "outer_atoms_move_out_from_slab_middle_A": {"Hf": -0.22}}, "structure": {"cell": {"a": 6.815, "c": 5.232}, "sites": [["Hf", "8h", 0.1513, 0.6513, 0], ["Al", "4a", 0, 0, 0.25]], "relaxed_in": "r²SCAN", "starting_structure": "a calculated one from the Materials Project", "slab": {"atoms": 24, "thickness_A": 16.6, "surface_cell": {"a": 5.48, "b": 5.48, "gamma": 76.8}}}, "ground_state": {"method": "r²SCAN", "program": "dft", "energy_above_hull_meV_per_atom": 37, "magnetic_order": "none"}, "run_times": {"this_property": ["The learned potential PET-OMat, first guess at the structure, which DFT may not use (6 atoms): 8 s on 4 vCPUs (AMD EPYC).", "The learned potential PET-OMat, screening and relaxations of candidate slabs, 4 runs (at most 112 atoms): from 33 s (1 face) to 3.1 min (14 faces) on 16 vCPUs, summing to 5.9 min.", "r²SCAN relaxation in a fixed cell, 4 runs (cell with vacuum): from 31 s (18 atoms, 49 k-points, 5 steps) to 2.0 min (60 atoms, 21 k-points, 6 steps) on 16 vCPUs, summing to 4.5 min.", "r²SCAN single point, 4 runs: from 23 s (6 atoms, 1,600 k-points) to 6.0 min (24 atoms, 100 k-points, cell with vacuum) on 4 vCPUs, summing to 9.7 min.", "r²SCAN single point, 4 runs: from 36 s (18 atoms, 121 k-points, cell with vacuum) to 2.7 min (60 atoms, 44 k-points, cell with vacuum) on 16 vCPUs (AMD EPYC), summing to 5.0 min.", "Together these used 4.8 vCPU-hours.", "These runs were for 4 cuts of its faces together."]}}